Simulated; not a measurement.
{"formula": "MnCrSnO6", "space_group": "P4_2nm", "property": "lattice thermal conductivity", "of": {"temperature_K": 300}, "method": {"name": "the phonons' Boltzmann equation with three-phonon, four-phonon and isotope scattering but none by spins, and wave-like tunnelling between branches, on forces from r²SCAN+U", "program": "The DFT code, phono3py 4.13 and FourPhonon 1.3, with our own scripts for the force constants", "known_error": "In our test of r²SCAN near 300 K on 44 crystals that are bonded in three dimensions, it lay typically 13% above single crystals' measured values and 50% above polycrystals', and one in ten was off by a factor of 2. None of those was a metal or a magnet, or held hydrogen."}, "notes": ["The conductivity is a mean over directions, for the perfect lattice as it is at 0 K, whether or not that survives to this temperature.", "The force constants were fitted to the forces in 40 randomly displaced supercells, with Born charges found by perturbation theory with PBEsol+U, on the crystal as relaxed in that, with a U of 2.8 eV on Cr and 3.9 eV on Mn.", "The forces are those of the antiferromagnetic state that was calculated, at 0 K. Heat that the spins carry is left out, and so is their scattering of phonons. That scattering would lower the lattice's part, above all where the spins are disordered. In our test at 300 K, MnF₂, MnO and MnTe, and NiO and Fe₂O₃ with a U, came out at 0.7 to 1.4 times their measured conductivities, but Cr₂O₃ at 3.4 times.", "The strongest bonds set the cubic forces' share, which says little of a loosely held atom.", "The carriers' medians are weighted by the heat that each mode carries, and that of the free path needn't be the product of the other two. These medians follow whichever modes still carry the heat, so more scattering can raise them.", "Branches are counted from the lowest at each wavevector.", "The phonons' mesh has 405 wavevectors, and a listed mode's share of the heat is that of all its equivalent wavevectors together. The modes nearest Γ also stand for the longer waves that the mesh misses, so their shares, and those of the lowest frequencies, depend on the mesh.", "Tunnelling between branches is in the conductivity, and is left out of the shares of the heat and of the medians.", "The crystal is taken as perfectly ordered, and any mixing of its elements on one kind of site, as in a solid solution, would usually lower the conductivity, and greatly if their masses differ widely.", "The heat capacity and the diffusivity too are the vibrations' alone.", "Wavevectors q are in the reciprocal axes of the conventional cell.", "The values leave out spin–orbit coupling.", "The remaining notes are on the crystal's structure and ground state.", "In our tests on oxides, the gap in r²SCAN with a U missed measured ones by 0.5 eV on average, and was about as often too wide as too narrow.", "r²SCAN+U can choose the wrong magnetic order, or give one to a crystal that really has none."], "structure": {"cell": {"a": 4.521, "c": 9.03}, "sites": [["Mn", "2a", 0, 0, 0], ["Cr", "2a", 0, 0, 0.3326], ["Sn", "2a", 0, 0, 0.6639], ["O", "4c", 0.1832, 0.1832, 0.1637], ["O", "4c", 0.2037, 0.2037, 0.49], ["O", "4c", 0.2033, 0.2033, 0.8399]], "relaxed_in": "r²SCAN+U (U = 1.7 eV on Mn and 1 eV on Cr)", "starting_structure": "a calculated one from the Alexandria database"}, "values": {"conductivity_W_per_m_K": 17, "conductivity_by_axis_W_per_m_K": {"a": 16, "b": 16, "c": 19}, "isotopically_pure_conductivity_W_per_m_K": 18, "conductivity_in_100_nm_grains_W_per_m_K": 10, "frequency_below_which_heat_is_carried_in_100_nm_grains_cm-1": {"50%": 122, "90%": 290}, "percent_of_heat_by_the_lowest_three_branches_in_100_nm_grains": 54, "lattice_thermal_diffusivity_mm2_per_s": 5.9, "isochoric_heat_capacity_MJ_per_m3_K": 2.91, "heat_carriers": {"median_free_path_nm": 61, "median_speed_km_per_s": 4.0, "median_lifetime_ps": 14, "percent_of_heat_capacity_that_carries_half_the_heat": 0.98}, "frequency_below_which_heat_is_carried_cm-1": {"50%": 89, "90%": 244}, "percent_of_heat_by_frequency_cm-1": {"0 to 50": 15, "50 to 100": 41, "100 to 150": 22, "150 to 200": 9, "200 to 250": 4, "250 to 300": 4, "over 300": 5}, "percent_of_heat_by_branch": {"1": 29, "2": 20, "3": 21, "4": 4, "5": 7, "6": 2, "7 to 54": 16}, "modes_that_carry_the_most_heat": [{"branch": 3, "at": "q = (0, 0, 1/5)", "equivalent_wavevectors": 2, "frequency_cm-1": 65, "speed_km_per_s": 8.6, "lifetime_ps": 65, "percent_of_heat": 5.3}, {"branch": 3, "at": "q = (1/9, 0, 1/5)", "equivalent_wavevectors": 8, "frequency_cm-1": 87, "speed_km_per_s": 7.5, "lifetime_ps": 21, "percent_of_heat": 4.8}, {"branch": 3, "at": "q = (1/9, 0, 0)", "equivalent_wavevectors": 4, "frequency_cm-1": 59, "speed_km_per_s": 7.0, "lifetime_ps": 35, "percent_of_heat": 4.3}, {"branch": 1, "at": "q = (1/9, 0, 0)", "equivalent_wavevectors": 4, "frequency_cm-1": 36, "speed_km_per_s": 4.3, "lifetime_ps": 85, "percent_of_heat": 4.0}, {"branch": 1, "at": "q = (1/9, 0, 1/5)", "equivalent_wavevectors": 8, "frequency_cm-1": 46, "speed_km_per_s": 4.0, "lifetime_ps": 50, "percent_of_heat": 3.4}, {"branch": 2, "at": "q = (1/9, 0, 1/5)", "equivalent_wavevectors": 8, "frequency_cm-1": 59, "speed_km_per_s": 5.3, "lifetime_ps": 22, "percent_of_heat": 2.5}, {"branch": 1, "at": "q = (2/9, 1/9, 0)", "equivalent_wavevectors": 8, "frequency_cm-1": 69, "speed_km_per_s": 6.3, "lifetime_ps": 17, "percent_of_heat": 2.2}, {"branch": 2, "at": "q = (1/9, 0, 0)", "equivalent_wavevectors": 4, "frequency_cm-1": 50, "speed_km_per_s": 6.0, "lifetime_ps": 24, "percent_of_heat": 2.2}], "heat_capacity_weighted_anharmonic_linewidth_percent_of_frequency": 1.1, "cubic_forces_at_classical_thermal_displacements_percent_of_harmonic": 13, "four_phonon_percent_of_heat_carrying_phonons_scattering": 2, "tunnelling_percent_of_conductivity": 3}, "ground_state": {"method": "r²SCAN+U", "program": "dft", "energy_above_hull_meV_per_atom": 67, "magnetic_order": "antiferromagnetic"}, "notes_on_the_results": {"notes": ["The conductivity would be 2% higher without four-phonon scattering, and unchanged in the relaxation-time approximation.", "Our own correction for the longest sound waves, which phono3py's mesh samples poorly, gives 15% of the conductivity.", "The grains' walls are taken to scatter every phonon. The conductivity in grains includes 0.45 W/(m K) of tunnelling, which was calculated again with the walls' scattering added to the modes' widths.", "By the fitted force constants, the lowest optical mode at Γ is 117 cm⁻¹, moving the atoms mostly perpendicular to c, with 80% of its kinetic energy on Sn; and the lowest mode of the waves that double the cell, at Z, is 69 cm⁻¹, moving the atoms mostly perpendicular to c, with 50% of its kinetic energy on Sn, 21% on O, 15% on Cr and 14% on Mn. A mode can be low because its atoms are heavy, so these shares needn't show which atom is held most loosely.", "A separate calculation of its harmonic spectrum, by frozen waves, found no imaginary mode at its own wavevectors."]}, "run_times": {"this_property": ["Drawing of randomly displaced supercells: 2 s on 4 vCPUs (AMD EPYC).", "r²SCAN+U single point, 44 runs (spin-polarised): from 48 s (108 atoms, 6 k-points) to 8.0 min (180 atoms, 12 k-points) on 16 vCPUs (AMD EPYC), summing to 1.7 h.", "PBEsol+U single point, 2 runs (36 atoms, 32 k-points, spin-polarised): 26 to 28 s each on 4 vCPUs (AMD EPYC).", "PBEsol+U single point, 2 runs (36 atoms, spin-polarised): 19 s (100 k-points) and 21 s (128 k-points) on 16 vCPUs (AMD EPYC).", "PBEsol+U search for the lowest filling of the orbitals (36 atoms, 9 k-points, spin-polarised, light settings): 1.8 min on 4 vCPUs (AMD EPYC).", "PBEsol+U relaxation (36 atoms, 75 k-points, spin-polarised, 5 steps): 32 s on 16 vCPUs (AMD EPYC).", "PBEsol+U single point with band energies, 2 runs (36 atoms, 100 k-points, spin-polarised): 19 s (bands at 7 k-points) and 34 s (bands at 38 k-points) on 16 vCPUs (AMD EPYC).", "PBEsol+U DFPT permittivity and Born charges with their ground state (36 atoms, 100 k-points, further k-points of its own for the field's response, spin-polarised): 81 s on 16 vCPUs (AMD EPYC).", "phono3py and FourPhonon, phonon Boltzmann transport with three-phonon scattering and randomly sampled four-phonon processes, after a fit of force constants to given forces (18 atoms, 405 three-phonon q-points): 3.0 min on 16 vCPUs (AMD EPYC).", "Together these used 30 vCPU-hours."]}}